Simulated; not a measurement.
{"material": "ZnO with Ca on 25% of the cation sites, as a (0001) film at +1% biaxial strain", "wanted": "its permittivity, stiffness and piezoelectric constants", "series": ["ZnO with 12 X on cation sites, in a cell of 48 formula units, as a film at +1% strain: the element X changes", "ZnO with n Ca on cation sites, in a cell of 48 formula units, as a film at +1% strain: the number n changes", "ZnO with 12 Ca on cation sites, in a cell of 48 formula units, as a film: the strain changes"], "method": "Plane-wave PAW DFT in our DFT code, at 0 K, in a neutral periodic cell of 48 formula units, Zn36Ca12O48, with a smooth cutoff centred at 570 eV (510 in HSE06). Structures were searched with the learned potential PET-MAD, and relaxed on the forces of r²SCAN+rVV10. The cations are in one fixed quasi-random arrangement. The film is a bulk cell with no surfaces, whose plane is held at this strain from the same composition's stress-free wurtzite phase (positive is tensile). Its height is free. Values in r²SCAN, PBEsol and LDA are each relaxed again in that functional, on its own lattice. Gaps are between the last filled and the first empty level on four k-points that include Γ, after a search for lower electronic states, and HSE06's are on the r²SCAN+rVV10 structures. Optical permittivities and Born charges are by perturbation theory, on k-points that our DFT code refines. The ions' harmonic response, the stiffness and the Berry phases are by finite differences on a shifted 2×2×2 k-mesh.", "definitions": "Permittivities are relative and at fixed strain, stiffnesses are at fixed field, and piezoelectric constants are the proper ones. All are those of one domain, with no part from moving walls, hopping defects or a change of phase. Axis 3 is c, from a cation to the anion that it bonds along c, and the tensors are averaged about it. d33f = e33/C33 and e31f = e31 − e33·C13/C33 are a clamped film's, kt² = e33²/(e33² + ε₀·ε33·C33), and the sound speed is the longitudinal one at open circuit. Stiffnesses are the slopes of the stress in the strained state, and C13 is that of σ3. The effective polar frequency is that at which one vibration with all the Born charges' strength would give the ions' part of the permittivity. The shifts are means along axis 3, for a field or a strain along it, and linearity is tested only there. Coordinations are Hoppe's effective ones.", "known_errors": ["Mean errors of r²SCAN+rVV10 against measurements at room temperature, with marks that were set beforehand: undoped wurtzites' stiffness, 5% on 15 values (mark 10%); undoped wurtzites' piezoelectric constants, 17% on 6 values (mark 20%); undoped wurtzites' static permittivity, 8% on 5 values (mark 15%); d33 in wurtzite alloys other than AlScN, 57% on 4 values (mark 30%), which misses; their gain in d33, 37% on 6 changes with doping (mark 50%); wurtzites' optical permittivity, 12% on 11 values (mark 10%) and 37% on 5 changes with doping (mark 50%), which misses.", "For ZnO and its alloys alone, the sizes were off by these amounts: static permittivity +12 to +18% (2 values); constants e +9 to +43% (3 values); constants d +71 to +122% (2 values); stiffness −19 to +14% (5 values); optical permittivity +13 to +20% (7 values).", "Most alloys' measured values are films' or resonators', and laboratories differ by up to about half, so that error may not all be the method's. Strained films, GaN's piezoelectric constants and hosts other than AlN, GaN and ZnO weren't checked against measurements.", "Against denser k-meshes, in three alloys, the semilocal permittivities, stiffnesses and e33 moved by 0.2% at most, and the shears' e by under 2%.", "In 8 polar cells VASP, along our DFT code's patterns of shifts, differed on average by 12.6% in the ions' part of ε33, 1.2% in e33 and 0.3% in C33.", "In 12 nitride alloys, the standard deviation between two or three quasi-random arrangements was 0 to 8% in e33, 1 to 12% in d33f and 0 to 5% in ε33."], "phases": {"wurtzite": {"static_permittivity_33": {"r²SCAN+rVV10": 10.77, "r²SCAN": 10.91, "PBEsol": 11.64, "LDA": 11.03}, "static_permittivity_11": {"r²SCAN+rVV10": 8.5, "r²SCAN": 8.62, "PBEsol": 9.27, "LDA": 8.74}, "optical_permittivity_33": {"r²SCAN+rVV10": 3.95, "r²SCAN": 3.91, "PBEsol": 4.43, "LDA": 4.35}, "optical_permittivity_11": {"r²SCAN+rVV10": 3.96, "r²SCAN": 3.92, "PBEsol": 4.4, "LDA": 4.34}, "e33_C_per_m2": {"r²SCAN+rVV10": 1.88, "r²SCAN": 1.85, "PBEsol": 1.87, "LDA": 1.95}, "e31_C_per_m2": {"r²SCAN+rVV10": -0.59, "r²SCAN": -0.56, "PBEsol": -0.56, "LDA": -0.6}, "e15_C_per_m2": {"r²SCAN+rVV10": -0.39, "r²SCAN": -0.37, "PBEsol": -0.38, "LDA": -0.4}, "d33f_pm_per_V": {"r²SCAN+rVV10": 14.26, "r²SCAN": 14.13, "PBEsol": 14.95, "LDA": 14.29}, "e31f_C_per_m2": {"r²SCAN+rVV10": -2.0, "r²SCAN": -1.92, "PBEsol": -1.96, "LDA": -2.11}, "thickness_coupling_kt2_percent": {"r²SCAN+rVV10": 22.0, "r²SCAN": 21.3, "PBEsol": 21.3, "LDA": 22.2}, "C33_GPa": {"r²SCAN+rVV10": 132, "r²SCAN": 131, "PBEsol": 125, "LDA": 137}, "C11_GPa": {"r²SCAN+rVV10": 172, "r²SCAN": 171, "PBEsol": 167, "LDA": 183}, "C12_GPa": {"r²SCAN+rVV10": 115, "r²SCAN": 110, "PBEsol": 107, "LDA": 120}, "C13_GPa": {"r²SCAN+rVV10": 99, "r²SCAN": 96, "PBEsol": 94, "LDA": 105}, "C44_GPa": {"r²SCAN+rVV10": 38, "r²SCAN": 39, "PBEsol": 36, "LDA": 38}, "sound_speed_along_c_km_per_s": {"r²SCAN+rVV10": 5.91, "r²SCAN": 5.88, "PBEsol": 5.73, "LDA": 5.91}, "gap_eV": {"r²SCAN+rVV10": 1.87, "r²SCAN": 1.9, "PBEsol": 1.4, "LDA": 1.5, "HSE06": 3.12}, "lattice_constants_A": {"r²SCAN+rVV10": [3.404, 5.125], "r²SCAN": [3.412, 5.154], "PBEsol": [3.399, 5.161], "LDA": [3.357, 5.084]}, "what_explains_them_in_r²SCAN+rVV10": {"c_over_a": 1.505, "mean_u": 0.4017, "least_and_most_buckling_of_a_column_A": [0.19, 0.61], "volume_per_cation_site_A3": 25.72, "density_g_per_cm3": 4.846, "by_element": {"Zn": {"coordination": 4.0, "bond_A": 1.984, "bader_charge_e": 1.27, "born_charge_11_33_e": [2.06, 2.05], "shift_against_O_pm_per_MV_per_cm": 0.39, "shift_against_O_pm_per_percent_of_strain": 1.42}, "Ca": {"coordination": 4.2, "bond_A": 2.232, "bader_charge_e": 1.54, "born_charge_11_33_e": [2.24, 2.36], "shift_against_O_pm_per_MV_per_cm": 0.63, "shift_against_O_pm_per_percent_of_strain": 2.78}, "O": {"coordination": 3.7, "bond_A": 2.018, "bader_charge_e": -1.34, "born_charge_11_33_e": [-2.1, -2.13]}}, "mean_stress_in_the_plane_GPa": 1.4, "effective_polar_frequency_11_33_per_cm": [389, 321], "ions'_part_of_the_permittivity_33": {"linear": 6.82, "between fields of ±1 MV/cm": 6.83}, "with_the_ions_clamped": {"e33_C_per_m2": -0.5, "C33_GPa": 241}, "ions'_part_of_e33_C_per_m2": {"linear": 2.39, "between strains of ±0.5%": 2.39}}}}, "changes": {"from": "ZnO with Ca on 25% of the cation sites, as a (0001) film at 0% biaxial strain", "the wurtzite phase's static permittivity along c": {"r²SCAN+rVV10": 0.43, "r²SCAN": 0.49, "PBEsol": 0.62, "LDA": 0.54, "methods_agree_on_the_sign": "yes"}, "the wurtzite phase's e33, in C/m²": {"r²SCAN+rVV10": 0.06, "r²SCAN": 0.09, "PBEsol": 0.16, "LDA": 0.11, "methods_agree_on_the_sign": "yes"}, "the wurtzite phase's d33 with its plane clamped, in pm/V": {"r²SCAN+rVV10": 0.86, "r²SCAN": 1.25, "PBEsol": 2.16, "LDA": 1.44, "methods_agree_on_the_sign": "yes"}, "the wurtzite phase's thickness coupling kt², in %": {"r²SCAN+rVV10": 0.9, "r²SCAN": 1.6, "PBEsol": 3.0, "LDA": 2.0, "methods_agree_on_the_sign": "yes"}, "the wurtzite phase's C33, in GPa": {"r²SCAN+rVV10": -4, "r²SCAN": -5, "PBEsol": -9, "LDA": -6, "methods_agree_on_the_sign": "yes"}}, "r²SCAN+rVV10_structure_of_the_wurtzite_phase": {"cell_A": [[10.212, 0.0, 0.0], [0.0, 11.792, 0.0], [0.0, 0.0, 10.25]], "fractional_positions": {"Zn": "0.0006 0.0079 0.9999; 0.1640 0.2508 0.0016; 0.9993 0.1638 0.2521; 0.1617 0.4109 0.2415; 0.9891 0.0031 0.5016; 0.1462 0.2544 0.5025; 0.9912 0.1701 0.7536; 0.1595 0.4164 0.7563; 0.0025 0.4972 0.9967; 0.0026 0.6738 0.2565; 0.1504 0.9207 0.2600; 0.9914 0.4970 0.5051; 0.1508 0.7522 0.5121; 0.9833 0.6600 0.7409; 0.1576 0.9234 0.7451; 0.3267 0.1771 0.2723; 0.5096 0.4069 0.2696; 0.5128 0.2440 0.4997; 0.3347 0.4961 0.0108; 0.4962 0.7486 0.9958; 0.5122 0.9239 0.2613; 0.5121 0.7483 0.5063; 0.5044 0.9117 0.7444; 0.8372 0.2460 0.0002; 0.6733 0.1572 0.2631; 0.6778 0.9957 0.5126; 0.8336 0.2508 0.5064; 0.6778 0.1633 0.7478; 0.8417 0.4159 0.7605; 0.6656 0.5021 0.9960; 0.8369 0.7475 0.0007; 0.8389 0.9208 0.2540; 0.6846 0.5049 0.5085; 0.8313 0.7502 0.4988; 0.6808 0.6726 0.7604; 0.8473 0.9131 0.7461", "Ca": "0.1396 0.7543 0.9790; 0.3321 0.0015 0.0191; 0.5066 0.2619 0.0122; 0.3325 0.9910 0.4787; 0.3232 0.1636 0.7325; 0.5115 0.4188 0.7268; 0.3244 0.6747 0.2388; 0.3217 0.4925 0.4759; 0.3318 0.6692 0.7409; 0.6803 0.9904 0.9840; 0.8431 0.4119 0.2371; 0.6674 0.6718 0.2336", "O": "0.9979 0.0049 0.1950; 0.1634 0.2458 0.1994; 0.9920 0.1640 0.4461; 0.1339 0.4072 0.4322; 0.9971 0.0097 0.6943; 0.1393 0.2601 0.6942; 0.0008 0.1706 0.9482; 0.1683 0.4169 0.9545; 0.0218 0.5166 0.1884; 0.1475 0.7678 0.1956; 0.9952 0.6618 0.4514; 0.1380 0.9088 0.4510; 0.9992 0.4982 0.6984; 0.1402 0.7568 0.7102; 0.9698 0.6474 0.9318; 0.1557 0.9350 0.9355; 0.3303 0.0056 0.2437; 0.5027 0.2410 0.2320; 0.3265 0.1869 0.4692; 0.5234 0.4125 0.4671; 0.3334 0.9766 0.6962; 0.5178 0.2351 0.6931; 0.3254 0.1783 0.9506; 0.4988 0.4377 0.9429; 0.3388 0.4805 0.2184; 0.4954 0.7748 0.1877; 0.3294 0.6864 0.4698; 0.5270 0.9078 0.4520; 0.3145 0.4892 0.6902; 0.5237 0.7495 0.6986; 0.3330 0.6602 0.9720; 0.4963 0.9036 0.9354; 0.6724 0.9990 0.2036; 0.8325 0.2293 0.1938; 0.6757 0.1586 0.4569; 0.8329 0.4122 0.4542; 0.6767 0.9953 0.7103; 0.8334 0.2554 0.7001; 0.6807 0.1723 0.9395; 0.8338 0.4133 0.9613; 0.6521 0.4880 0.1893; 0.8514 0.7621 0.1931; 0.6709 0.6635 0.4509; 0.8341 0.9134 0.4481; 0.6976 0.5145 0.7030; 0.8339 0.7547 0.6912; 0.6677 0.6697 0.9612; 0.8641 0.9021 0.9381"}}, "run_times": ["one phase's search with PET-MAD, and its r²SCAN+rVV10 relaxations in our DFT code, 2 runs (96 atoms): 131 to 190 s each on 8 vCPUs (AMD EPYC, Intel Xeon).", "one phase's r²SCAN+rVV10 relaxations in our DFT code as a clamped film, with starts and steps from PET-MAD (96 atoms): 135 s on 8 vCPUs (Intel Xeon).", "r²SCAN+rVV10 relaxations and responses to fields and strains, for 1 phase, in our DFT code (96 atoms): 5,350 s on 16 vCPUs (Intel Xeon).", "the phases relaxed again in r²SCAN, in our DFT code, with steps from PET-MAD (96 atoms): 183 s on 8 vCPUs (Intel Xeon).", "r²SCAN relaxations and responses to fields and strains, for 1 phase, in our DFT code (96 atoms): 75 s on one H100.", "the phases relaxed again in PBEsol, in our DFT code, with steps from PET-MAD (96 atoms): 126 s on 8 vCPUs (Intel Xeon).", "PBEsol relaxations and responses to fields and strains, for 1 phase, in our DFT code (96 atoms): 68 s on one H100.", "the phases relaxed again in LDA, in our DFT code, with steps from PET-MAD (96 atoms): 204 s on 8 vCPUs (Intel Xeon).", "LDA relaxations and responses to fields and strains, for 1 phase, in our DFT code (96 atoms): 60 s on one H100.", "HSE06 single points in our DFT code, with a search for lower electronic states (96 atoms): 12 s on one H100."]}